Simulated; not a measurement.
{"formula": "Ca2LaSe3", "space_group": "Immm", "property": "relaxed structure and formation energy", "method": {"name": "r²SCAN+rVV10", "program": "dft"}, "notes": ["A learned potential took the relaxation's first steps, and DFT finished it. No distortion of lower symmetry was looked for, except any that an order of spins or orbitals brings, so the crystal may be unstable against one.", "The hull is built from a list of measured and predicted phases of these elements, in the same method. Most of those were relaxed by a learned potential and then loosely by DFT, which in a few left the potential's cell as it was.", "The states at the Fermi level are averaged over about 0.1 eV.", "A label such as Se1 counts that element's sites, in the structure's order.", "The formation energy is relative to fcc Ca, double hcp La and trigonal Se.", "Our list of phases has no other structure of this formula, so none was compared."], "values": {"formation_energy_eV_per_atom": -2.263, "energy_above_hull_meV_per_atom": 53, "cohesive_energy_eV_per_atom": 5.06, "band_gap_eV": 0.0, "states_at_fermi_level_per_eV_per_atom": 0.34, "unenhanced_sommerfeld_coefficient_mJ_per_K2_per_mol_of_atoms": 0.79, "density_g_per_cm3": 4.75, "volume_Å3_per_atom": 26.54, "magnetic_order": "none", "dimensions_of_bonding": 3, "is_polar": false, "nearest_neighbours_Å": {"Ca–Se": 2.93, "La–Se": 2.99}, "neighbours": {"Ca": "6 Se (2 at 2.93, 2 at 2.98 and 2 at 2.99 Å) [CaSe₆ octahedron]", "La": "6 Se (2 at 2.99 and 4 at 3.04 Å) [LaSe₆ octahedron]", "Se1": "4 Ca at 2.98 Å and 2 La at 2.99 Å", "Se2": "4 Ca (2 at 2.93 and 2 at 2.99 Å) and 2 La at 3.04 Å"}, "lowest_mixture_of_other_formulas": [{"formula": "CaSe", "space_group": "Fm-3m", "share_of_atoms": 0.667, "formation_energy_eV_per_atom": -2.337, "structure_is_from": "the Materials Project"}, {"formula": "LaSe", "space_group": "Fm-3m", "share_of_atoms": 0.333, "formation_energy_eV_per_atom": -2.274, "structure_is_from": "the Materials Project"}], "energy_above_that_mixture_meV_per_atom": 53}, "structure": {"cell": {"a": 4.194, "b": 5.978, "c": 12.703}, "sites": [["Ca", "4i", 0, 0, 0.3334], ["La", "2a", 0, 0, 0], ["Se", "2d", 0.5, 0, 0.5], ["Se", "4j", 0.5, 0, 0.1727]], "relaxed_in": "r²SCAN+rVV10", "before_relaxation": {"source": "a calculated one from the Alexandria database", "space_group": "Immm", "cell": {"a": 4.232, "b": 6.025, "c": 12.763}, "sites": [["Ca", "4i", 0, 0, 0.3332], ["La", "2a", 0, 0, 0], ["Se", "2d", 0.5, 0, 0.5], ["Se", "4j", 0.5, 0, 0.1716]]}}, "notes_on_the_results": {"notes": ["Through its 6 Se, Ca shares edges with 7 Ca and 5 La, and corners with 4 Ca (Ca–Se–Ca 177 to 180°) and 2 La. Through its 6 Se, La shares edges with 10 Ca and 2 La, and corners with 4 Ca and 2 La (La–Se–La 180°).", "No lower state came from starting with parallel or opposed spins."], "on_the_method": {"known_error": "On compounds with a large volume per atom in our tests, it missed measured formation enthalpies by 0.06 eV per atom and volumes by 1.7% on average. Its competing phases and elements may have used any of our builds. Put on one zero, their energies agreed within 0.13 meV per atom in nine of ten, but about one magnetic run in fifty ended in another state."}}, "run_times": {"relaxation_and_ground_state": ["The learned potential PET-MAD, first guess at the structure, which DFT may not use (6 atoms): 12 s on 4 vCPUs (AMD EPYC).", "r²SCAN+rVV10 single point, 9 runs (6 atoms): from 11 s (192 k-points, light settings) to 25 s (192 k-points, spin-polarised, light settings) on 4 vCPUs (Intel Xeon), summing to 2.8 min.", "r²SCAN+rVV10 single point, 4 runs (12 atoms, spin-polarised, light settings): from 8 s (96 k-points) to 15 s (144 k-points) on 16 vCPUs (Intel Xeon), summing to 49 s.", "r²SCAN+rVV10 relaxation (6 atoms, 243 k-points, 4 steps): 8 s on 16 vCPUs (Intel Xeon).", "r²SCAN+rVV10 single point with band energies (6 atoms, 320 k-points, bands at 233 k-points): 17 s on 16 vCPUs (Intel Xeon).", "Together these used 32 vCPU-minutes."]}}